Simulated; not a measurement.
{"formula": "Li3BS3", "space_group": "Pnma", "property": "Seebeck coefficient against doping and temperature", "of": {"carriers": "holes"}, "method": {"name": "Boltzmann equation at a constant relaxation time, on r²SCAN's bands with spin–orbit coupling", "program": "Our DFT code and BoltzTraP2 26.3.1", "known_error": "In our only tests with gaps over 1 eV in r²SCAN, on three oxides and TiCoSb, whose gaps reach 2.2 eV, it fell short of all 14 measured coefficients, typically by a third. Our checks add no k-points between the lines that a note describes, so a value can occasionally be off by several times what they show, above all where many bands cross near an edge, as in a supercell."}, "notes": ["Each mass is that of one parabolic band with as many holes and the same conductivity or Seebeck coefficient.", "The values without an axis are for grains of all orientations side by side.", "While one sign of carrier conducts, the coefficient depends on how the relaxation time changes with energy, and not on its length. The second set of values has scattering in proportion to the density of states, which in doped crystals missed measurements by more, nearly always falling short, and sometimes had the wrong sign.", "Doping only moves the Fermi level in the static crystal's bands, which is crude at 10²¹ per cm³. Phonon drag and polarons are left out, and whether the crystal can be so doped or so heated isn't calculated.", "The remaining notes are on the crystal's structure and ground state.", "The gap in r²SCAN is typically 20 to 30% too narrow, by our tests."], "caution": "Some of these results are doubtful; see the notes after them.", "structure": {"cell": {"a": 8.117, "b": 10.099, "c": 6.164}, "sites": [["Li", "4c", 0.0045, 0.25, 0.0479], ["Li", "8d", 0.17, 0.5095, 0.6039], ["B", "4c", 0.3809, 0.25, 0.8824], ["S", "4c", 0.2976, 0.25, 0.1584], ["S", "8d", 0.078, 0.5939, 0.2417]], "relaxed_in": "r²SCAN", "starting_structure": "a measured one from the Crystallography Open Database"}, "values": {"net_doping_per_cm3": [1e+18, 1e+19, 1e+20, 1e+21], "seebeck_coefficient_microvolt_per_K": {"300 K": [655, 457, 266, 107], "600 K": [749, 550, 353, 165], "900 K": [787, 589, 391, 195]}, "seebeck_coefficient_with_scattering_by_density_of_states_microvolt_per_K": {"300 K": [580, 382, 192, 55], "600 K": [684, 486, 290, 115], "900 K": [742, 543, 346, 159]}, "seebeck_coefficient_by_axis_microvolt_per_K": {"a": {"300 K": [635, 437, 247, 103], "600 K": [748, 550, 354, 174], "900 K": [802, 603, 406, 215]}, "b": {"300 K": [666, 468, 276, 112], "600 K": [748, 550, 352, 159], "900 K": [780, 582, 383, 185]}, "c": {"300 K": [647, 449, 257, 103], "600 K": [749, 551, 354, 171], "900 K": [793, 595, 397, 203]}}, "conductivity_over_relaxation_time_1e18_per_ohm_m_s": {"300 K": [0.016, 0.16, 1.5, 12], "600 K": [0.012, 0.12, 1.1, 10], "900 K": [0.0091, 0.091, 0.9, 8.2]}, "conductivity_over_relaxation_time_by_axis_1e18_per_ohm_m_s": {"a": {"300 K": [0.0032, 0.032, 0.3, 2.1], "600 K": [0.0022, 0.022, 0.21, 1.8], "900 K": [0.0017, 0.017, 0.17, 1.6]}, "b": {"300 K": [0.022, 0.22, 2.2, 20], "600 K": [0.017, 0.17, 1.7, 15], "900 K": [0.013, 0.13, 1.3, 12]}, "c": {"300 K": [0.022, 0.22, 2.1, 16], "600 K": [0.015, 0.15, 1.5, 13], "900 K": [0.012, 0.12, 1.2, 11]}}, "fermi_level_below_the_valence_band_top_eV": {"300 K": [-0.13, -0.07, -0.01, 0.08], "600 K": [-0.33, -0.21, -0.09, 0.05], "900 K": [-0.55, -0.37, -0.19, 0.0]}, "conductivity_mass_in_electron_masses": {"300 K": [1.8, 1.8, 1.9, 2.3], "600 K": [2.4, 2.4, 2.5, 2.8], "900 K": [3.1, 3.1, 3.1, 3.4]}, "seebeck_mass_in_electron_masses": {"300 K": [3.5, 3.5, 3.6, 3.9], "600 K": [3.6, 3.6, 3.6, 3.5], "900 K": [3.2, 3.2, 3.2, 3.1]}, "highest_power_factor_over_relaxation_time_1e10_W_per_m_K2_s": {"300 K": 15, "600 K": 28, "900 K": 31}, "doping_at_that_power_factor_per_cm3": {"300 K": 6e+20, "600 K": 9e+20, "900 K": 1e+21}, "seebeck_coefficient_at_that_power_factor_microvolt_per_K": {"300 K": 142, "600 K": 174, "900 K": 195}, "gap_of_these_bands_eV": 3.47}, "ground_state": {"method": "r²SCAN", "program": "our DFT code", "energy_above_hull_meV_per_atom": 0, "magnetic_order": "none"}, "notes_on_the_results": {"notes": ["The bands have a gap of 3.47 eV, against a gap of 3.47 eV without spin–orbit coupling.", "Within 0.3 eV of their top, the valence bands have maxima at a point near k = (0, 0, 0.33) (2 valleys), at a point near k = (0.5, 0, 0.37) (2 valleys, 0.06 eV lower) and at a point near k = (0, 0, 0.43) (2 valleys, 0.11 eV lower). Here k is in the reciprocal axes of the conventional cell. Valleys with a barrier of under 15 meV between them count as one. Where two bands cross, the interpolation can make the crossing look like a valley.", "The sums count the calculated bands' states within 1.2 eV of the band edges, with BoltzTraP2's limit on the Fermi function's argument (fd._FD_XMAX) set to 60. For the second set, our script finds the mean squared velocity at each energy in bins of 0.005 meV, on up to eight randomly shifted k-meshes.", "BoltzTraP2 interpolated the bands from 567 k-points that symmetry leaves distinct, and misses further points near the edges by about 2 meV. The crystal's lattice planes lie up to 10.1 Å apart, so each k-point near a band edge was put on a line of 16 across the zone, at right angles to those planes. As a check, the sums were repeated with lines of half as many, and with a Fourier series that is smoother from one line to the next, each time with other random shifts. That changes the given tables of Seebeck coefficients and conductivities by 2% or less, with a coefficient's size taken as at least 86 μV/K and at most 500.", "The highest power factor is sought among the dopings of 10¹⁷ to 10²¹ per cm³ that give the coefficient the carriers' own sign, and leave the Fermi level within 0.5 eV of the gap. At 900 K it is still rising at one of those limits.", "The remaining notes are on the crystal's structure and ground state.", "Only estimates put some other structures of this formula higher, so one may still be lower. They rest partly on a stored DFT result in ABINIT's r²SCAN, shifted by a fit to the scale of our DFT code's r²SCAN, and partly on a structure that a learned potential relaxed, and DFT didn't."]}, "run_times": {"this_property": ["Our DFT code, r²SCAN+SOC single point with band energies, 3 runs (28 atoms, 24 k-points): from 22 s (bands at 24 k-points) to 59 s (bands at 94 k-points) on 16 vCPUs (AMD EPYC), summing to 1.8 min.", "Our DFT code, r²SCAN+SOC single point with band energies, 2 runs (28 atoms, 24 k-points, bands at 221 k-points): 5.1 min each on 16 vCPUs (Intel Xeon).", "BoltzTraP2, band interpolation and Boltzmann transport, 3 runs (28 atoms, 20 bands): from 17 s to 27 s (both of those: 567 irreducible k-points) on 4 vCPUs (AMD EPYC), summing to 67 s.", "BoltzTraP2, band interpolation and search for valleys (28 atoms, 20 bands, 131 irreducible k-points): 2 s on 4 vCPUs (Intel Xeon).", "Together these used 3.3 vCPU-hours."]}}